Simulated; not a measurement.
{"formula": "La7Co2Ga2", "space_group": "Cmmm", "property": "orbital make-up of the electronic states", "method": {"name": "r²SCAN, with Löwdin's projections of the states", "program": "our DFT code", "known_error": "In our tests on 61 crystals, our DFT code and VASP agreed within 0.05 eV on a centre and 1 point on a share nine times in ten, but another choice of orbitals often changes a share by 10 to 60% of itself, and typically moves a centre by 0.1 eV, or by 0.3 for an early metal's d and 0.7 for a metal's p."}, "notes": ["Our DFT code projects the states on free atoms' orbitals, made orthogonal by Löwdin's method, and our own script averages over energy, so counts and shares are approximate.", "A shell's centre is the mean energy of the middle 80% of its filled states, over all its element's atoms, and its marks are the means around their 10% and 90% points. Its count includes its share of the bonds, so a formally empty shell has one too.", "Energies are from the Fermi level, and states are counted down to −12 eV, or −17 for La 5d, Ga 4s and Ga 4p. A shell may have gaps between its marks, so its centre is a mean and needn't be a level. Weight in a distant band can pull a mark far out, and the centre too.", "Densities of states are of both spins, and are converged to about 5%, except beside narrow peaks and in dips. Those at the Fermi level are averaged over about 0.1 eV, so beside a steep edge they take in its tail.", "The rest of the states lies in shells that aren't named, such as most elements' outer s, or in no orbital, as between the atoms. Most metals' empty p shells aren't projected on, so their neighbours' counts and shares take in part of that weight.", "The d shell of La is wide enough to take in part of the neighbours' states, so its weight in the filled states and at the Fermi level can be too high.", "The f shell of La is empty in the free atom, so its count is mixed in from other states, and its weight in the filled states and at the Fermi level depends much on the projection.", "The remaining notes are on the crystal's structure and ground state.", "r²SCAN puts the magnetic metals Cr, Fe and Co too low in energy beside many of their compounds, so one that has been made can seem unstable, most of all where that element is among its competing phases."], "structure": {"cell": {"a": 7.97, "b": 11.526, "c": 6.943}, "sites": [["La", "2a", 0, 0, 0], ["La", "4l", 0, 0.5, 0.2601], ["La", "8m", 0.25, 0.25, 0.2508], ["Co", "4i", 0, 0.2972, 0], ["Ga", "4h", 0.1547, 0, 0.5]], "relaxed_in": "r²SCAN", "starting_structure": "a calculated one from the Alexandria database"}, "values": {"filled_shells": {"La 5d": {"electrons_per_atom": 2.3, "centre_eV": -1.43, "lower_mark_eV": -3.3, "upper_mark_eV": -0.2}, "La 4f": {"electrons_per_atom": 0.2, "centre_eV": -1.19, "lower_mark_eV": -2.3, "upper_mark_eV": -0.2}, "Co 3d": {"electrons_per_atom": 7.9, "centre_eV": -1.67, "lower_mark_eV": -2.1, "upper_mark_eV": -1.1}, "Ga 4s": {"electrons_per_atom": 1.2, "centre_eV": -5.97, "lower_mark_eV": -7.1, "upper_mark_eV": -4.1}, "Ga 4p": {"electrons_per_atom": 2.2, "centre_eV": -1.5, "lower_mark_eV": -4.3, "upper_mark_eV": -0.4}}, "states_at_the_fermi_level_per_eV_per_atom": 0.84, "mean_states_per_eV_per_atom_in_ranges_from_the_fermi_level": {"−1.5 to 0 eV": 1.05, "−0.3 to 0 eV": 0.97, "0 to 0.3 eV": 0.85, "0 to 1.5 eV": 1.17}, "shares_at_the_fermi_level_percent": {"La 5d": 66, "Ga 4p": 9, "La 4f": 7, "Co 3d": 6, "Ga 4s": 1, "the rest": 12}, "states_at_the_fermi_level_per_eV_per_atom_of_its_element": {"La 5d": 0.86, "La 4f": 0.097, "Co 3d": 0.29, "Ga 4s": 0.027, "Ga 4p": 0.4}}, "ground_state": {"method": "r²SCAN", "program": "our DFT code", "energy_above_hull_meV_per_atom": 116, "magnetic_order": "none"}, "notes_on_the_results": {"notes": ["Within 1.5 eV of the Fermi level the density of states, per eV and atom and averaged over about 0.1 eV, is highest (2.34) at the lower end of that range. Within 1.5 eV of the Fermi level it is lowest (0.65) at −0.95 eV."]}, "run_times": {"this_property": ["Our DFT code, r²SCAN single point with density of states (11 atoms, 180 k-points, 10×10×10 k-mesh for the density of states): 39 s on 16 vCPUs (AMD EPYC)."]}}